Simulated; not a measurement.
{"formula": "KMnF3", "space_group": "I4/mcm", "property": "orbital make-up of the electronic states", "method": {"name": "r²SCAN+U (U = 1.7 eV on Mn), with Löwdin's projections of the states", "program": "our DFT code", "known_error": "In our tests on eleven compounds of Cr to Ni, VASP's U, which acts on other orbitals than our DFT code's, gave the d states 1 to 9 points more of the valence edge, in one made the lowest empty state another band's, and moved the d states' centre up by up to 0.4 eV and the anion's p down by up to 0.6 in the five where those were compared, while another choice of orbitals often changes a share by 10 to 60% of itself."}, "notes": ["Our DFT code projects the states on free atoms' orbitals, made orthogonal by Löwdin's method, and our own script averages over energy, so counts and shares are approximate.", "A shell's centre is the mean energy of the middle 80% of its filled states, over all its element's atoms, and its marks are the means around their 10% and 90% points. Its count includes its share of the bonds, so a formally empty shell has one too.", "What a shell has below the lowest energy that is counted, as in the 2s bands of N, O and F, is left out, so its count can be short.", "Energies are from the valence-band top, and states are counted down to −12 eV, or −17 for K 3p. A shell may have gaps between its marks, so its centre is a mean and needn't be a level. Weight in a distant band can pull a mark far out, and the centre too.", "The U lowers the filled states of the shell that it acts on and raises the empty ones, so these figures depend on its size.", "The shares of the highest filled and the lowest empty state are means over any states that are degenerate with them. Those within 0.3 eV can differ, since a flatter band nearby can outweigh that state.", "The remaining notes are on the crystal's structure and ground state.", "In our tests on five chlorides and bromides, the gap in r²SCAN with a U was up to 1.5 eV too narrow. We have tested no fluoride, whose gap may be several eV too narrow.", "r²SCAN+U can choose the wrong magnetic order, or give one to a crystal that really has none."], "caution": "Some of these results are doubtful; see the notes after them.", "structure": {"cell": {"a": 5.89, "c": 8.446}, "sites": [["K", "4b", 0, 0.5, 0.25], ["Mn", "4c", 0, 0, 0], ["F", "4a", 0, 0, 0.25], ["F", "8h", 0.2126, 0.7126, 0]], "relaxed_in": "r²SCAN+U (U = 1.7 eV on Mn)", "starting_structure": "a calculated one from the Materials Project"}, "values": {"filled_shells": {"K 3p": {"electrons_per_atom": 6.0, "centre_eV": -12.39, "lower_mark_eV": -12.5, "upper_mark_eV": -12.3}, "Mn 3d": {"electrons_per_atom": 5.2, "centre_eV": -1.56, "lower_mark_eV": -5.0, "upper_mark_eV": -0.1}, "F 2p": {"electrons_per_atom": 5.8, "centre_eV": -4.11, "lower_mark_eV": -5.4, "upper_mark_eV": -2.8}}, "shares_within_0.3_eV_of_the_valence_band_top_percent": {"Mn 3d": 74, "F 2p": 23, "the rest": 3}, "shares_within_0.3_eV_of_the_conduction_band_bottom_percent": {"F 2p": 2, "the rest": 98}, "shares_of_the_highest_filled_state_percent": {"Mn 3d": 72, "F 2p": 26, "the rest": 2}, "shares_of_the_lowest_empty_state_percent": {"the rest": 100}}, "ground_state": {"method": "r²SCAN+U", "program": "our DFT code", "energy_above_hull_meV_per_atom": 0, "magnetic_order": "antiferromagnetic"}, "notes_on_the_results": {"notes": ["The highest energy at which K 3p holds most of the states is −12.29 eV, and the next band begins 6.00 eV above that.", "The rest of the states lies in shells that aren't named, such as most elements' outer s, or in no orbital, as between the atoms. At the conduction-band bottom it is so large that the named shells are a poor description. Most metals' empty p shells aren't projected on, so their neighbours' counts and shares take in part of that weight."]}, "run_times": {"this_property": ["Our DFT code, r²SCAN+U single point with density of states (10 atoms, 6×6×6 k-mesh, 13×13×13 k-mesh for the density of states, spin-polarised): 30 s on 16 vCPUs (AMD EPYC)."]}}